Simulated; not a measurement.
{"formula": "K8I3Cl4", "space_group": "C2/m", "property": "magnetic ground state among collinear orders", "method": {"name": "r²SCAN+rVV10", "program": "dft", "known_error": "On insulators without a U in our tests, it told rightly whether a magnet has a net moment or is an antiferromagnet in 124 of 135, missed measured ordered moments by 0.4 μB on average, and gave an order to 9 of 22 that really have none. Its competing phases and elements may have used any of our builds. Put on one zero, their energies agreed within 0.13 meV per atom in nine of ten, but about one magnetic run in fifty ended in another state."}, "notes": ["The moments are spins alone, and a site's is that within a sphere whose radius is about 0.4 of its atom's shortest bond.", "A label such as K2 counts that element's sites, in the structure's order.", "The values leave out spin–orbit coupling."], "caution": "Some of these results are doubtful; see the notes after them.", "values": {"magnetic_order": "antiferromagnetic", "kind_of_order_is_decided_in_this_method": true, "net_moment_μB_per_formula_unit": 0.0, "site_moments_μB": {"K2": [0.01, -0.01], "K3": [0.01, -0.01], "K4": [0.01, -0.01], "Cl3": [0.01, -0.01]}, "list_of_orders": [{"order": "the ground state's order (spins opposed in all of the K3–K4 pairs at 4.39 Å, all of the K2–K4 pairs at 4.56 Å, all of the K4–K4 pairs at 6.34 Å, all of the K3–K3 pairs at 6.40 Å and all of the K4–K4 pairs at 6.65 Å)", "energy_meV_per_magnetic_atom": -2.3}, {"order": "spins opposed in none of the K3–K4 pairs at 4.39 Å, all of the K2–K4 pairs at 4.56 Å, none of the K4–K4 pairs at 6.34 Å, none of the K3–K3 pairs at 6.40 Å and all of the K4–K4 pairs at 6.65 Å", "energy_meV_per_magnetic_atom": -2.0}, {"order": "spins opposed in none of the K3–K4 pairs at 4.39 Å, half of the K2–K4 pairs at 4.56 Å, none of the K4–K4 pairs at 6.34 Å, none of the K3–K3 pairs at 6.40 Å and half of the K4–K4 pairs at 6.65 Å", "energy_meV_per_magnetic_atom": -1.8}, {"order": "parallel spins", "energy_meV_per_magnetic_atom": 0}]}, "structure": {"cell": {"a": 13.262, "b": 13.274, "c": 9.368, "beta": 134.78}, "sites": [["K", "4g", 0, 0.2606, 0], ["K", "4h", 0, 0.2558, 0.5], ["K", "4i", 0.2632, 0, 0.5187], ["K", "4i", 0.27, 0, 0.0179], ["I", "2a", 0, 0, 0], ["I", "4e", 0.25, 0.25, 0], ["Cl", "2b", 0, 0.5, 0], ["Cl", "2d", 0, 0.5, 0.5], ["Cl", "4f", 0.25, 0.25, 0.5]], "relaxed_in": "r²SCAN+rVV10", "starting_structure": "a calculated one from the Alexandria database"}, "ground_state": {"method": "r²SCAN+rVV10", "program": "dft", "energy_above_hull_meV_per_atom": 69}, "notes_on_the_results": {"notes": ["By their coarse meshes of k-points, the list's energies can be several meV off.", "Spins are parallel out to 3.32 Å, and opposed in all of the K3–K4 pairs at 4.39 Å and in all of the K2–K4 pairs at 4.56 Å. Each spin is spread over several atoms or lies between them. The spin density's absolute value adds up to 0.92 μB per formula unit, and the moments within atomic spheres, without their signs, to 0.09. The state that counts as parallel spins has a net moment of 1.00 μB per formula unit.", "This is the lowest state found from 17 collinear starts. The list's distances and energies, per magnetic atom, are from rougher runs with fewer k-points, on the structure relaxed from parallel spins. With the full k-points, and relaxed only where that promised a gain, this state lies 2.4 meV per magnetic atom below parallel spins. Relaxing this order promised next to no gain, so its structure is the one to which the parallel start relaxed. Most of the moment lies outside the spheres of the atoms that count as magnetic, so these energies aren't couplings between those atoms' spins. The list leaves out the starts that lost their opposed spins, or that were compared only on other k-points, and some higher states. In the list, the state at 0 is a metal. The atoms that count as magnetic here are 3/4 of the K and half of the Cl."]}}